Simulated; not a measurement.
{"material": "amorphous Al₄₄Hf₃₇Mg₁₉ oxide", "family": "amorphous high-κ oxides", "design": {"base": "Al", "second": "Mg", "second_percent": 19, "third": "Hf", "third_percent": 37, "fourth": null, "fourth_percent": 0, "nitrogen": 0}, "nominal_atomic_percent": {"Al": 16.99, "Hf": 14.29, "Mg": 7.34, "O": 61.39}, "method": "One cell of this glass, which learned potentials quenched from the melt and DFT then relaxed. One cell's values scatter about the glass's. Springs kept the hot anions from pairing. So fast a quench leaves more disorder than a real glass has, and the composition may really crystallise or unmix. VASP then calculated the cells in r²SCAN+rVV10 at one k-point, without spin. A cell counts as relaxed if no force is over 0.15 eV/Å. A learned potential proposes how the ions follow a strain or a field, and directions in which it slides are pinned. That can leave one cell's modulus a fifth too high. The moduli are Voigt's averages, an upper bound. Neighbours are counted within 1.32 times the cation's usual distance to its three nearest anions, and their means are over the cations. The mean bond length averages each kind of bond's median. The formation energy is from the elements' crystals and molecules, whose runs had their own cutoff and k-meshes, with no correction. The electrons' responses are plain r²SCAN's. The spectrum is of independent electrons on a finer mesh, with the empty bands raised by HSE06's shift. Tauc's line is fitted where α is 30,000 to 200,000 per cm, and no gap is given where it ends well below the cells' lowest transitions. The index is at 633 nm, from ε∞ in a finite field, with that spectrum's dispersion.", "check_against_measurements": {"summary": "Against measurements on dense films and bulk glasses of oxides and oxynitrides, this method's mean error, and its root-mean-square error in a change, were: density 1% low and 5% (45 cases); Young's modulus 18% low and 21% (29 cases); index 1% high and 3% (34 cases); dielectric constant κ 3% low and 37% (76 cases); Tauc gap 13% low and 23% (31 cases, and 1 with no value). Over amorphous materials of all sorts, they were 1% high and 2% for 50 bond lengths, and 1% high and 13% for 53 coordination numbers. No formation energy or thermal conductivity was compared.", "properties": {"density": {"bar": "met", "least_change_taken_as_resolved": "12%"}, "Young's modulus": {"bar": "missed, with an error in a change of 21% (23% among films), against a bar of 11% and 64% for predicting no change", "least_change_taken_as_resolved": "26%"}, "refractive index": {"bar": "missed, with an error in a change of 4.1% among films, against a bar of 3.5% and 19% for predicting no change", "least_change_taken_as_resolved": "7%"}, "dielectric constant κ": {"bar": "missed, with an error in a change of 37% (45% among films), against a bar of 15% and 90% for predicting no change", "least_change_taken_as_resolved": "57%"}, "Tauc gap": {"bar": "missed, with an error in a change of 23%, against a bar of 9% and 39% for predicting no change", "least_change_taken_as_resolved": "26%"}, "mean bond length": {"bar": "missed, with an error in a change of 2.7% among films, against a bar of 2% and 22% for predicting no change", "least_change_taken_as_resolved": "4%"}, "mean coordination number": {"bar": "missed, with an error in a change of 13% (15% among films), against a bar of 10% and 69% for predicting no change", "least_change_taken_as_resolved": "17%"}}}, "atoms_in_the_cell": {"Al": 16, "Hf": 14, "Mg": 7, "O": 59}, "density_g_per_cm3": 5.888, "youngs_modulus_gpa": 129.382, "mean_coordination": 5.189, "mean_bond_length_angstrom": 1.966, "formation_energy_ev_per_atom": -3.359, "bulk_modulus_gpa": 112.04, "shear_modulus_gpa": 49.476, "failures": [], "structure_from_the_learned_potential": {"cubic_cell_side_angstrom": 10.466, "positions_angstrom": {"Al": [[9.212, 8.586, 2.161], [6.642, 6.795, 6.467], [5.513, 6.552, 4.096], [5.344, 4.435, 8.473], [1.715, 7.26, 5.932], [2.503, 5.504, 3.429], [6.097, 9.371, 2.243], [8.078, 6.102, 3.311], [6.35, 2.667, 10.198], [1.395, 0.894, 9.056], [5.041, 9.315, 4.756], [10.052, 5.565, 7.404], [3.128, 9.447, 8.194], [1.583, 1.639, 6.496], [2.485, 4.409, 7.397], [0.189, 4.58, 3.475]], "Hf": [[8.922, 8.218, 9.019], [5.926, 9.463, 9.659], [6.682, 6.034, 0.55], [4.986, 3.784, 2.78], [3.414, 7.611, 0.31], [9.389, 8.529, 5.861], [2.205, 2.402, 3.469], [1.924, 8.998, 3.578], [0.056, 5.948, 0.454], [4.642, 1.568, 7.118], [6.942, 1.129, 4.899], [9.627, 3.109, 8.629], [8.484, 2.899, 2.799], [8.288, 0.812, 0.419]], "Mg": [[3.266, 4.475, 0.181], [9.876, 0.606, 4.106], [0.875, 2.443, 0.822], [0.976, 9.77, 0.84], [4.042, 6.885, 7.332], [7.684, 3.894, 5.597], [3.737, 1.411, 0.543]], "O": [[0.336, 1.693, 7.776], [6.55, 4.527, 9.781], [7.707, 9.312, 1.522], [7.039, 5.937, 4.971], [10.012, 9.085, 7.678], [5.267, 7.683, 5.724], [7.597, 2.796, 1.063], [4.664, 0.041, 8.517], [2.662, 8.281, 7.013], [0.787, 4.348, 7.808], [3.64, 4.749, 8.718], [8.714, 2.218, 4.789], [4.262, 8.111, 8.996], [9.967, 8.16, 0.498], [2.951, 2.829, 6.658], [7.886, 9.93, 9.342], [2.188, 1.174, 1.892], [0.746, 8.899, 5.211], [1.996, 6.198, 10.448], [1.594, 4.274, 4.421], [2.275, 7.12, 4.186], [5.718, 5.697, 7.39], [0.144, 3.036, 2.592], [2.529, 0.516, 7.441], [6.129, 0.83, 0.217], [10.297, 3.961, 10.377], [4.241, 5.394, 3.874], [3.444, 9.84, 4.354], [1.137, 1.353, 4.843], [8.987, 4.706, 3.897], [4.63, 6.105, 0.755], [6.963, 7.565, 9.802], [2.664, 5.831, 6.461], [2.294, 2.205, 9.882], [4.856, 3.089, 0.848], [8.806, 7.667, 3.634], [5.566, 8.115, 3.344], [4.954, 9.07, 0.908], [6.646, 3.007, 3.665], [10.377, 0.887, 10.367], [6.227, 2.523, 6.214], [4.093, 2.429, 3.878], [7.965, 7.635, 7.155], [5.316, 2.666, 8.656], [5.541, 0.047, 6.026], [8.756, 4.338, 7.246], [5.961, 0.083, 3.503], [9.745, 6.326, 8.996], [8.58, 6.018, 1.443], [0.002, 6.647, 6.13], [2.852, 4.116, 2.162], [6.442, 5.622, 2.621], [8.786, 1.003, 2.416], [0.095, 9.644, 2.688], [2.323, 8.524, 1.666], [8.014, 2.163, 9.256], [8.418, 10.131, 5.17], [0.79, 5.818, 2.415], [2.097, 9.78, 9.653]]}}, "structure_relaxed_by_dft": {"cubic_cell_side_angstrom": 10.449, "positions_angstrom": {"Al": [[9.196, 8.582, 2.158], [6.633, 6.783, 6.457], [5.507, 6.546, 4.087], [5.332, 4.419, 8.446], [1.704, 7.259, 5.916], [2.501, 5.493, 3.436], [6.08, 9.363, 2.228], [8.069, 6.092, 3.304], [6.34, 2.668, 10.177], [1.394, 0.879, 9.047], [5.036, 9.31, 4.736], [10.03, 5.56, 7.39], [3.138, 9.429, 8.175], [1.567, 1.629, 6.493], [2.474, 4.401, 7.374], [0.197, 4.559, 3.483]], "Hf": [[8.914, 8.207, 9.016], [5.921, 9.443, 9.638], [6.663, 6.023, 0.545], [4.982, 3.783, 2.779], [3.396, 7.603, 0.294], [9.369, 8.526, 5.862], [2.213, 2.389, 3.474], [1.916, 8.996, 3.576], [0.052, 5.931, 0.459], [4.629, 1.568, 7.096], [6.927, 1.143, 4.886], [9.608, 3.11, 8.607], [8.477, 2.905, 2.789], [8.271, 0.818, 0.416]], "Mg": [[3.257, 4.463, 0.18], [9.85, 0.616, 4.092], [0.875, 2.427, 0.827], [0.994, 9.768, 0.861], [4.029, 6.873, 7.307], [7.678, 3.891, 5.581], [3.741, 1.405, 0.541]], "O": [[0.323, 1.682, 7.775], [6.534, 4.521, 9.756], [7.689, 9.302, 1.509], [7.032, 5.936, 4.958], [10.002, 9.083, 7.679], [5.266, 7.682, 5.713], [7.571, 2.803, 1.063], [4.67, 0.029, 8.476], [2.66, 8.273, 6.994], [0.779, 4.336, 7.789], [3.63, 4.735, 8.698], [8.709, 2.219, 4.783], [4.268, 8.086, 8.965], [9.954, 8.142, 0.504], [2.933, 2.821, 6.643], [7.876, 9.92, 9.325], [2.19, 1.15, 1.895], [0.745, 8.879, 5.211], [1.99, 6.181, 10.421], [1.604, 4.253, 4.425], [2.271, 7.114, 4.173], [5.698, 5.682, 7.362], [0.158, 3.015, 2.6], [2.512, 0.516, 7.449], [6.105, 0.827, 0.215], [10.275, 3.943, 10.369], [4.235, 5.383, 3.876], [3.442, 9.849, 4.334], [1.133, 1.333, 4.839], [8.977, 4.699, 3.893], [4.619, 6.1, 0.754], [6.954, 7.548, 9.781], [2.651, 5.825, 6.444], [2.288, 2.194, 9.876], [4.846, 3.089, 0.845], [8.793, 7.661, 3.625], [5.556, 8.109, 3.333], [4.936, 9.052, 0.901], [6.641, 3.008, 3.665], [10.364, 0.86, 10.359], [6.219, 2.533, 6.215], [4.103, 2.427, 3.895], [7.954, 7.624, 7.152], [5.298, 2.65, 8.647], [5.527, 0.056, 6.001], [8.729, 4.34, 7.232], [5.954, 0.095, 3.483], [9.734, 6.311, 8.984], [8.565, 5.998, 1.441], [10.441, 6.64, 6.116], [2.858, 4.099, 2.165], [6.429, 5.612, 2.616], [8.768, 1.004, 2.41], [0.094, 9.636, 2.688], [2.316, 8.491, 1.672], [7.998, 2.166, 9.246], [8.398, 10.116, 5.153], [0.798, 5.788, 2.408], [2.122, 9.751, 9.654]]}}, "run_times": ["melt and quench on the learned potential PET-MAD-S 1.6 (with VASP's single points, to correct its pressure), 6 runs (96 to 104 atoms): 7,247 to 7,843 s each on 4 vCPUs (AMD EPYC).", "r²SCAN+rVV10 relaxation in VASP, 6 runs (96 to 104 atoms): 336 to 429 s each on 16 vCPUs (AMD EPYC).", "r²SCAN response to a field in VASP, 4 runs (96 to 104 atoms): 905 to 1,572 s each on 16 vCPUs (AMD EPYC, Intel Xeon).", "r²SCAN+rVV10 force constants in VASP, 4 runs (96 to 104 atoms): 483 to 888 s each on 16 vCPUs (AMD EPYC, Intel Xeon).", "r²SCAN+rVV10 elastic constants in VASP, 6 runs (96 to 104 atoms): 642 to 934 s each on 16 vCPUs (AMD EPYC, Intel Xeon).", "HSE06 levels in VASP, 4 runs (96 to 104 atoms): 144 to 238 s each on 16 vCPUs (AMD EPYC, Intel Xeon).", "r²SCAN optical spectrum in VASP, 4 runs (96 to 104 atoms): 351 to 735 s each on 16 vCPUs (AMD EPYC, Intel Xeon)."]}